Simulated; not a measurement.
{"formula": "SrCaSn2P2", "space_group": "P4mm", "property": "orbital make-up of the electronic states", "method": {"name": "r²SCAN+rVV10, with Löwdin's projections of the states", "program": "our DFT code", "known_error": "In our tests on 61 crystals, our DFT code and VASP agreed within 0.05 eV on a centre and 1 point on a share nine times in ten, but another choice of orbitals often changes a share by 10 to 60% of itself, and typically moves a centre by 0.1 eV, or by 0.3 for an early metal's d and 0.7 for a metal's p."}, "notes": ["Our DFT code projects the states on free atoms' orbitals, made orthogonal by Löwdin's method, and our own script averages over energy, so counts and shares are approximate.", "A shell's centre is the mean energy of the middle 80% of its filled states, over all its element's atoms, and its marks are the means around their 10% and 90% points. Its count includes its share of the bonds, so a formally empty shell has one too.", "Energies are from the Fermi level, and states are counted down to −17 eV. A shell may have gaps between its marks, so its centre is a mean and needn't be a level. Weight in a distant band can pull a mark far out, and the centre too.", "Densities of states are of both spins, and are converged to about 5%, except beside narrow peaks and in dips. Those at the Fermi level are averaged over about 0.1 eV, so beside a steep edge they take in its tail.", "The rest of the states lies in shells that aren't named, such as most elements' outer s, or in no orbital, as between the atoms. Most metals' empty p shells aren't projected on, so their neighbours' counts and shares take in part of that weight.", "The empty d shells of Sr and Ca are projected on for the shares, and not for the counts.", "The d shells of Sr and Ca are wide enough to take in part of the neighbours' states, so their weight at the Fermi level can be too high.", "These states are calculated without spin–orbit coupling, which would split Sn 5p."], "values": {"filled_shells": {"Sn 5s": {"electrons_per_atom": 1.5, "centre_eV": -7.39, "lower_mark_eV": -10.7, "upper_mark_eV": -2.8}, "Sn 5p": {"electrons_per_atom": 2.5, "centre_eV": null, "lower_mark_eV": null, "upper_mark_eV": -1.0}, "P 3p": {"electrons_per_atom": 4.5, "centre_eV": -2.13, "lower_mark_eV": -4.1, "upper_mark_eV": -0.9}}, "states_at_the_fermi_level_per_eV_per_atom": 0.25, "mean_states_per_eV_per_atom_in_ranges_from_the_fermi_level": {"−1.5 to 0 eV": 0.36, "−0.3 to 0 eV": 0.25, "0 to 0.3 eV": 0.25, "0 to 1.5 eV": 0.2}, "shares_at_the_fermi_level_percent": {"Sn 5p": 43, "P 3p": 36, "Sr 4d": 7, "Sn 5s": 6, "Ca 3d": 5, "the rest": 4}, "states_at_the_fermi_level_per_eV_per_atom_of_its_element": {"Sr 4d": 0.099, "Ca 3d": 0.08, "Sn 5s": 0.043, "Sn 5p": 0.33, "P 3p": 0.27}}, "structure": {"cell": {"a": 4.266, "c": 8.847}, "sites": [["Sr", "1a", 0, 0, 0], ["Ca", "1b", 0.5, 0.5, 0.3262], ["Sn", "1a", 0, 0, 0.616], ["Sn", "1b", 0.5, 0.5, 0.7175], ["P", "1a", 0, 0, 0.3393], ["P", "1b", 0.5, 0.5, 0.9965]], "relaxed_in": "r²SCAN+rVV10", "starting_structure": "a calculated one from the Open Quantum Materials Database"}, "ground_state": {"method": "r²SCAN+rVV10", "program": "our DFT code", "energy_above_hull_meV_per_atom": 13, "magnetic_order": "none"}, "notes_on_the_results": {"notes": ["Part of Sn 5p lies far down, among the s bands, which pull its lower mark down to −8.7 eV, and can pull its centre too, which comes out at −3.45 eV, so neither is given as a value.", "Within 1.5 eV of the Fermi level the density of states, per eV and atom and averaged over about 0.1 eV, is highest (0.60) at the lower end of that range. Within 1.5 eV of the Fermi level it is lowest (0.14) at +0.85 eV."]}, "run_times": {"this_property": ["Our DFT code, r²SCAN+rVV10 single point with density of states, 2 runs (6 atoms, 256 k-points, 2,048-point k-mesh for the density of states): 15 to 22 s each on 16 vCPUs (AMD EPYC).", "Of these, the runs added for the analysis of the shells (methods run: r²SCAN+rVV10) used 4.0 vCPU-minutes.", "Of these, the runs added for the analysis of the Fermi level (methods run: r²SCAN+rVV10) used 5.9 vCPU-minutes.", "A calculation may also rest on runs that weren't added for it."]}}